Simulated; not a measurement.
{"formula": "CoTi4Te8", "space_group": "C2/m", "property": "band gap", "method": {"name": "HSE06, without phonons or spin–orbit coupling", "program": "dft", "known_error": "In our tests HSE06 left no gap in two magnets that are measured to have one of about 1 eV or more."}, "notes": ["The calculation keeps the crystal's symmetry, so it could miss a gap that needs orbitals or charges to order, or atoms to pair.", "The remaining notes are on the crystal's structure and ground state.", "r²SCAN+rVV10 can give a metal moments that are too large, or that the real one lacks, and can choose the wrong order.", "r²SCAN puts the magnetic metals Cr, Fe and Co too low in energy beside many of their compounds, so this crystal's energy above the hull may be too high."], "caution": "Some of these results are doubtful; see the notes after them.", "values": {"band_gap_eV": 0.0}, "structure": {"cell": {"a": 12.72, "b": 7.652, "c": 9.163, "beta": 133.76}, "sites": [["Co", "2a", 0, 0, 0], ["Ti", "4h", 0, 0.2633, 0.5], ["Ti", "4i", 0.2515, 0, 0.0085], ["Te", "4i", 0.0447, 0, 0.3352], ["Te", "4i", 0.4495, 0, 0.6689], ["Te", "8j", 0.2023, 0.2531, 0.169]], "relaxed_in": "r²SCAN+rVV10", "starting_structure": "a guess, made by putting other elements into another crystal's structure, and relaxing or resizing it with learned potentials"}, "ground_state": {"method": "r²SCAN+rVV10", "program": "dft", "energy_above_hull_meV_per_atom": 28, "band_gap_eV": 0.0, "band_gap_with_spin_orbit_eV": 0.0, "magnetic_order": "ferromagnetic"}, "notes_on_the_results": {"notes": ["Neither spin has a gap at the Fermi level in HSE06.", "HSE06's state is the lower of two that were found with the d or f orbitals filled differently, by 5 meV per atom."]}, "run_times": {"this_property": ["HSE06 single point with band energies, 2 runs (13 atoms, 45 k-points, bands at 14 k-points, spin-polarised): 3.9 to 5.1 min each on 16 vCPUs (AMD EPYC).", "PBEsol+U single point, 6 runs (13 atoms, 2×2×2 k-mesh, spin-polarised): 12 to 25 s each on 4 vCPUs (AMD EPYC), summing to 1.8 min.", "PBEsol+U search for the lowest filling of the orbitals (13 atoms, 2×2×2 k-mesh, spin-polarised, light settings): 8.0 min on 4 vCPUs (AMD EPYC).", "Together these used 3.0 vCPU-hours."]}}